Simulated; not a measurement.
{"material": "amorphous SiO₂/largely crystalline HfO₂ with an oxide layer of 50% Ba and 50% Y", "family": "dipole layers between amorphous silica and largely crystalline hafnia", "design": {"dopant": "Y", "codopant": "Ba", "share": 50}, "added_cations_1e14_per_cm2": {"Ba": 3.63, "Y": 3.63}, "method": "Learned potentials made this structure. NEP89 quenched the two films, and PET-MAD relaxed them, and then, with every mass set to 25 u, melted the middle of the stack at 5000 K, held it at 3200 K for 4.5 ps, cooled it to 1400 K in 9 ps and then to 100 K, and relaxed it. r²SCAN at 500 eV (PAW, Γ point, dipole correction) then relaxed it for up to 12 steps, towards 0.12 eV/Å. Atoms tagged 0 stayed where the potentials put them, and those tagged 2 moved as one body. The undoped stacks' and crystalline oxides' values were calculated beforehand in the DFT code, with the same PAW files. A threshold shift is the vacuum step of a blank, which is the same stack with a layer of HfO₂, less this stack's.", "check_against_measurements": "This method missed its check: for six elements, differences between mean shifts were 0.32 V off, where 0.25 was allowed and predicting no change gives 0.44. That supports a large change's direction, and not its size. The other quantities are unchecked. No measured shift was compared for Ba. Measured with Y alone, in other stacks: −0.14 V for 0.1 nm of its oxide, and −0.22 V for 0.7 nm (Zheng et al., IEEE Transactions on Electron Devices, 2022).", "limits": "There is no silicon channel, gate metal or fixed charge, and the layer was put at the interface by hand. The potentials have no explicit long-range electrostatics. PET-MAD's energies favour large dipoles more than r²SCAN's do, so it probably exaggerates differences between layers. The slab's free faces can set its gap. The melt's height is fixed by an assumed volume for each oxide, which the added thickness mostly repeats.", "note": "This is one small glass. Its step scatters from glass to glass by 0.6 to 1.2 V, depending on the layer, so only the mean of many is a prediction. A state's shares are as the DFT code divides it among the atoms, and another division would give other shares.", "zero_of_the_shifts": "The blank only adds HfO₂ to HfO₂, which should shift nothing, yet its vacuum step lies 0.26 ± 0.05 V from that of the stack with no layer, for an unknown cause. So the zero of these shifts is unsure by about that much, and those from the blank were mostly more negative than the measured ones.", "threshold_shift_of_all_cells_V": {"mean": -1.091, "standard_error": 0.063, "cells": 128, "mean_from_the_stack_with_no_layer": -0.827}, "r2SCAN": {"vacuum_step_hafnia_less_silica_eV": -0.587, "slab_gap_eV": 4.058, "highest_filled_state_shares": {"O": 0.93, "Si": 0.05, "Hf": 0.0, "Y": 0.0, "Ba": 0.02}, "lowest_empty_state_shares": {"O": 0.57, "Si": 0.05, "Hf": 0.05, "Y": 0.09, "Ba": 0.24}, "threshold_shift_V": -0.68, "largest_force_left_eV_per_angstrom": 0.102, "dopants": {"Ba": {"effective_coordination_number": 5.48, "oxygen_bond_angstrom": 2.677, "share_of_its_oxygens_on_Si": 0.68, "share_of_its_oxygens_on_Hf": 0.28}, "Y": {"effective_coordination_number": 5.0, "oxygen_bond_angstrom": 2.24, "share_of_its_oxygens_on_Si": 0.47, "share_of_its_oxygens_on_Hf": 0.53}}, "Si_O_Si_bridges": 44, "oxygens_on_one_Si": 9, "O_O_bonds": 0}, "structure_from_the_learned_potentials": {"cell_angstrom": [10.5, 10.5, 30.0], "elements": "O O Si O O O O O O Si Si O Si Si Si O O O Si O O O Si O O O Si Si O O Si O O O Si O Si O O Si O O O O O Si O Si O Si Si O O Si Si Si O O O O O Si O O O O Si Si O O O O Hf O O Hf Hf O O Hf O O O Hf O O O O O O O O O Hf O O O Hf Hf O O Hf O Hf O O Hf O Hf O Hf O O O Hf O Hf Hf O O O O O Hf Hf O Hf Hf Hf Hf O O O O O O Hf O O O O Hf O O Y O O O O O Ba O O Y Ba Ba Y O Ba O Y O", "tags": "011110111000001011111011111000010110111000100010011000110110111011010101211221211111222112112222112221111222212121111222221121121111112211222222111111111111111111", "positions_angstrom": [[4.499, 5.243, 8.322], [9.929, 3.221, 9.929], [5.156, 7.112, 15.292], [6.015, 10.288, 12.472], [3.308, 8.566, 12.29], [5.368, 9.921, 8.152], [5.898, 5.705, 14.882], [9.931, 8.773, 11.818], [9.214, 6.451, 11.034], [0.792, 3.009, 8.973], [7.914, 2.068, 6.698], [8.447, 5.785, 8.832], [2.76, 0.124, 5.958], [0.438, 2.083, 6.188], [7.947, 6.727, 10.003], [2.792, 8.955, 5.544], [1.844, 2.39, 10.076], [7.94, 8.361, 10.011], [0.012, 7.248, 11.65], [7.521, 10.159, 14.667], [8.2, 0.125, 11.461], [0.823, 3.657, 5.803], [2.953, 8.053, 10.785], [6.091, 1.076, 10.15], [7.561, 8.305, 12.694], [7.936, 2.446, 11.664], [1.776, 1.85, 11.609], [3.788, 9.513, 8.345], [1.086, 4.467, 8.254], [6.609, 2.054, 5.693], [2.963, 7.455, 6.375], [3.914, 6.874, 10.329], [4.731, 3.863, 6.068], [5.473, 8.37, 14.314], [4.848, 5.608, 9.915], [4.02, 1.155, 5.539], [9.988, 5.153, 13.789], [1.403, 7.45, 10.835], [3.784, 0.416, 13.789], [8.201, 5.135, 7.375], [9.337, 1.757, 5.945], [6.716, 5.608, 6.806], [9.421, 4.266, 12.513], [8.079, 3.522, 7.402], [2.84, 0.066, 7.577], [6.01, 0.874, 8.568], [6.429, 6.229, 10.265], [5.057, 2.26, 6.226], [9.622, 5.495, 6.604], [9.464, 2.988, 11.481], [6.749, 1.088, 11.648], [3.342, 8.028, 7.852], [1.396, 0.926, 5.498], [5.08, 5.308, 6.793], [2.729, 9.851, 13.076], [6.622, 9.321, 13.632], [7.493, 1.018, 7.889], [0.214, 2.112, 12.122], [8.787, 5.653, 14.746], [1.676, 6.366, 6.392], [4.743, 4.427, 10.923], [4.238, 1.962, 13.333], [0.613, 4.44, 14.684], [4.261, 6.503, 5.995], [3.269, 9.387, 9.888], [0.241, 6.492, 13.079], [0.707, 5.04, 6.742], [8.338, 9.033, 11.446], [0.707, 1.94, 7.77], [2.952, 2.533, 12.483], [5.08, 1.998, 7.838], [5.651, 2.126, 12.529], [9.063, 4.723, 22.963], [6.908, 2.429, 19.169], [1.893, 0.257, 11.966], [3.812, 2.136, 24.069], [7.312, 2.137, 24.071], [5.483, 0.105, 20.691], [5.561, 6.086, 24.444], [1.932, 8.985, 18.971], [2.009, 10.165, 20.848], [5.796, 7.567, 20.275], [5.085, 10.095, 17.072], [9.132, 8.857, 19.212], [0.308, 8.86, 22.687], [9.064, 3.281, 24.493], [3.811, 8.859, 22.684], [1.013, 1.217, 15.698], [7.442, 5.029, 18.853], [3.816, 6.137, 22.485], [0.331, 4.943, 18.859], [7.728, 7.562, 18.474], [7.306, 8.858, 22.686], [9.056, 9.972, 22.97], [7.31, 6.139, 22.485], [9.057, 0.837, 24.443], [3.894, 8.224, 18.949], [0.37, 6.331, 20.343], [5.559, 9.975, 22.973], [7.316, 3.609, 22.677], [2.061, 3.278, 24.487], [0.325, 1.096, 20.31], [1.995, 2.244, 20.651], [5.573, 3.98, 19.069], [7.442, 10.119, 18.725], [0.312, 6.14, 22.484], [5.564, 4.725, 22.962], [5.56, 0.84, 24.45], [0.308, 7.382, 24.073], [0.151, 10.21, 18.86], [3.81, 7.383, 24.073], [2.864, 0.355, 18.552], [9.056, 8.527, 24.498], [5.641, 5.029, 20.827], [9.128, 3.685, 19.132], [2.059, 7.485, 20.478], [7.427, 6.401, 20.359], [0.31, 2.136, 24.067], [2.06, 6.083, 24.44], [3.814, 3.607, 22.675], [2.06, 0.837, 24.44], [0.308, 0.888, 22.484], [4.41, 2.742, 14.727], [7.363, 0.877, 20.346], [7.306, 7.383, 24.074], [5.795, 4.024, 17.051], [2.157, 3.734, 19.225], [2.06, 9.97, 22.968], [5.78, 8.698, 18.293], [3.918, 6.628, 20.334], [4.089, 2.684, 19.368], [8.831, 3.612, 17.084], [0.395, 2.501, 18.716], [2.062, 4.994, 20.83], [3.818, 0.888, 22.486], [2.06, 8.526, 24.496], [3.6, 0.952, 20.303], [9.095, 4.948, 20.82], [7.307, 0.889, 22.487], [0.312, 3.608, 22.673], [5.557, 8.53, 24.502], [2.064, 4.722, 22.962], [9.06, 6.085, 24.442], [5.562, 3.283, 24.488], [2.862, 0.118, 16.267], [0.237, 7.665, 18.696], [5.85, 7.339, 16.763], [9.123, 7.508, 20.71], [3.615, 6.635, 15.417], [9.072, 2.151, 20.47], [6.531, 4.678, 12.586], [2.036, 8.881, 17.002], [3.856, 5.263, 18.85], [4.01, 4.474, 15.958], [1.158, 7.124, 15.692], [6.727, 1.383, 16.546], [0.455, 3.072, 16.439], [2.385, 3.729, 17.158], [10.056, 0.141, 13.905], [9.02, 10.159, 20.851], [7.483, 5.488, 16.592], [1.81, 9.362, 14.287]]}, "structure_after_r2SCAN": {"cell_angstrom": [10.5, 10.5, 30.0], "elements": "O O Si O O O O O O Si Si O Si Si Si O O O Si O O O Si O O O Si Si O O Si O O O Si O Si O O Si O O O O O Si O Si O Si Si O O Si Si Si O O O O O Si O O O O Si Si O O O O Hf O O Hf Hf O O Hf O O O Hf O O O O O O O O O Hf O O O Hf Hf O O Hf O Hf O O Hf O Hf O Hf O O O Hf O Hf Hf O O O O O Hf Hf O Hf Hf Hf Hf O O O O O O Hf O O O O Hf O O Y O O O O O Ba O O Y Ba Ba Y O Ba O Y O", "tags": "011110111000001011111011111000010110111000100010011000110110111011010101211221211111222112112222112221111222212121111222221121121111112211222222111111111111111111", "positions_angstrom": [[4.499, 5.243, 8.322], [9.924, 3.212, 9.896], [5.082, 7.233, 15.141], [6.041, 10.336, 12.371], [3.267, 8.546, 12.259], [5.368, 9.921, 8.152], [5.824, 5.83, 14.71], [9.966, 8.87, 11.667], [9.191, 6.53, 10.997], [0.792, 3.009, 8.973], [7.914, 2.068, 6.698], [8.447, 5.785, 8.832], [2.76, 0.124, 5.958], [0.438, 2.083, 6.188], [7.934, 6.78, 9.957], [2.792, 8.955, 5.544], [1.865, 2.422, 10.051], [7.924, 8.413, 9.935], [0.011, 7.333, 11.558], [7.509, 10.261, 14.602], [8.216, 0.2, 11.342], [0.823, 3.657, 5.803], [2.946, 8.044, 10.75], [6.079, 1.169, 10.129], [7.641, 8.415, 12.646], [7.971, 2.489, 11.685], [1.798, 1.873, 11.576], [3.788, 9.513, 8.345], [1.086, 4.467, 8.254], [6.609, 2.054, 5.693], [2.963, 7.455, 6.375], [3.901, 6.856, 10.317], [4.731, 3.863, 6.068], [5.466, 8.464, 14.166], [4.853, 5.612, 9.905], [4.02, 1.155, 5.539], [9.998, 5.279, 13.674], [1.392, 7.466, 10.721], [3.802, 0.415, 13.675], [8.201, 5.135, 7.375], [9.337, 1.757, 5.945], [6.716, 5.608, 6.806], [9.476, 4.34, 12.419], [8.079, 3.522, 7.402], [2.84, 0.066, 7.577], [6.01, 0.874, 8.568], [6.417, 6.285, 10.216], [5.057, 2.26, 6.226], [9.622, 5.495, 6.604], [9.497, 3.017, 11.459], [6.778, 1.152, 11.606], [3.342, 8.028, 7.852], [1.396, 0.926, 5.498], [5.08, 5.308, 6.793], [2.711, 9.866, 12.997], [6.646, 9.406, 13.552], [7.493, 1.018, 7.889], [0.244, 2.147, 12.101], [8.746, 5.754, 14.568], [1.676, 6.366, 6.392], [4.798, 4.421, 10.905], [4.258, 1.97, 13.285], [0.63, 4.601, 14.575], [4.261, 6.503, 5.995], [3.296, 9.386, 9.883], [0.242, 6.623, 13.002], [0.707, 5.04, 6.742], [8.364, 9.113, 11.35], [0.707, 1.94, 7.77], [2.981, 2.558, 12.436], [5.08, 1.998, 7.838], [5.699, 2.172, 12.547], [8.982, 5.08, 22.764], [6.805, 2.742, 19.016], [1.912, 0.278, 11.872], [3.73, 2.493, 23.87], [7.23, 2.494, 23.872], [5.402, 0.435, 20.517], [5.479, 6.442, 24.245], [1.864, 9.296, 18.794], [1.926, 10.504, 20.646], [5.732, 7.885, 20.079], [5.041, 10.285, 16.828], [9.052, 9.179, 19.03], [0.226, 9.216, 22.488], [8.983, 3.638, 24.294], [3.73, 9.216, 22.486], [0.972, 1.392, 15.527], [7.358, 5.326, 18.639], [3.734, 6.494, 22.286], [0.244, 5.264, 18.645], [7.669, 7.867, 18.275], [7.224, 9.214, 22.487], [8.975, 10.328, 22.772], [7.228, 6.496, 22.286], [8.976, 1.194, 24.244], [3.828, 8.513, 18.762], [0.285, 6.652, 20.143], [5.478, 10.332, 22.775], [7.235, 3.966, 22.478], [1.979, 3.635, 24.288], [0.247, 1.414, 20.124], [1.92, 2.566, 20.453], [5.482, 4.291, 18.878], [7.346, 10.42, 18.542], [0.231, 6.496, 22.285], [5.483, 5.082, 22.763], [5.479, 1.197, 24.251], [0.227, 7.739, 23.875], [0.074, 10.53, 18.656], [3.729, 7.74, 23.874], [2.84, 0.641, 18.347], [8.974, 8.884, 24.299], [5.565, 5.361, 20.626], [9.047, 3.989, 18.95], [1.977, 7.809, 20.287], [7.353, 6.716, 20.157], [0.229, 2.492, 23.868], [1.978, 6.44, 24.241], [3.733, 3.964, 22.476], [1.978, 1.193, 24.242], [0.226, 1.245, 22.285], [4.364, 2.696, 14.72], [7.276, 1.19, 20.16], [7.225, 7.74, 23.876], [5.695, 4.227, 16.863], [2.085, 4.05, 19.044], [1.978, 10.327, 22.77], [5.723, 8.931, 18.08], [3.836, 6.94, 20.138], [4.012, 2.993, 19.183], [8.745, 3.808, 16.902], [0.317, 2.811, 18.545], [1.978, 5.33, 20.627], [3.736, 1.245, 22.287], [1.978, 8.883, 24.297], [3.528, 1.273, 20.108], [9.015, 5.281, 20.612], [7.226, 1.246, 22.288], [0.231, 3.965, 22.474], [5.476, 8.887, 24.304], [1.982, 5.079, 22.763], [8.979, 6.442, 24.243], [5.481, 3.64, 24.289], [2.852, 0.323, 16.075], [0.15, 7.975, 18.504], [5.758, 7.477, 16.612], [9.037, 7.84, 20.525], [3.542, 6.766, 15.24], [8.989, 2.472, 20.275], [6.62, 4.739, 12.523], [1.99, 9.11, 16.845], [3.766, 5.565, 18.659], [3.916, 4.592, 15.721], [1.099, 7.213, 15.754], [6.664, 1.623, 16.397], [0.389, 3.226, 16.294], [2.293, 4.004, 16.979], [10.041, 0.174, 13.871], [8.95, 10.494, 20.652], [7.408, 5.654, 16.389], [1.768, 9.443, 14.202]]}, "run_times": ["melt and quench of 2 cells with the learned potential PET-MAD, 64 runs (162 atoms): 2,029 to 4,530 s each on 4 vCPUs (AMD EPYC, Intel Xeon).", "r²SCAN relaxation, 128 runs (162 atoms): 105 to 1,453 s each on 16 vCPUs (AMD EPYC, Intel Xeon).", "HSE06 single point, 4 runs (162 atoms): 361 to 460 s each on 16 vCPUs (AMD EPYC)."]}